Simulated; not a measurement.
{"formula": "PbZrO3", "space_group": "Pbam", "property": "a dopant's or impurity's charge states, levels and formation energy", "of": {"defect": "C on Zr's site"}, "series": ["Guests on Zr's site in PbZrO3 (Pbam)", "C on Zr's site in different crystals"], "results": {"r²SCAN": {"method": {"name": "r²SCAN supercell at one k-point, searched from several starting structures in PBEsol, corrected for its size, and set against HSE06's band edges, with the energies of the states that are stable or nearly so from a larger supercell of 160 atoms", "program": "VASP 6.6.1 for the supercells and the alignment of the band edges, and our DFT code for the host's permittivities, gap in HSE06 and competing phases, with our own scripts for the search, the relaxations and the size correction", "known_error": "As it's run here, against 16 measured levels of s and p elements on a site (12 in Si or Ge), this method was 0.09 eV off on average, or 7% of the gap (34% at worst), where guessing mid-gap is 31% off. That passed our mark. It gave no value for 2 more. The tests of the method as it's run here weren't blind: the calculation, and our rules for which values count, were refined after results on those cases had been seen, though nothing was fitted to them. Formation energies were checked only for 8 interstitial 3d metals in Si, and were 0.43 eV (16%) from measured ones on average, and mostly too low.", "formation_energies": "They are VASP's, all lowered by 0.25 eV, which is our DFT code's difference from it on single points at a charge of 0, each with its own elements. That is because VASP's PAW files here are lighter."}, "values": {"host_band_gap_in_HSE06_eV": 3.85, "stable_charges": null, "transition_levels": [{"charges": "+2/0", "above_valence_band_eV": 0.88, "below_conduction_band_eV": 2.97}, {"charges": "0/-2", "above_valence_band_eV": null, "below_conduction_band_eV": null}, {"charges": "-2/-4", "above_valence_band_eV": null, "below_conduction_band_eV": null}], "formation_energy_with_fermi_level_at_valence_band_top_eV": {"+2": 0.63, "0": 2.39, "-1": 6.03, "-2": null, "-3": 12.35, "-4": 15.35}, "formation_energy_with_fermi_level_in_mid_gap_eV": 2.39, "growth_for_these_energies": {"favours_the_defect": "most", "chemical_potentials_from_elements_at_0_K_eV": {"C": -2.88, "Zr": -9.04}, "in_equilibrium_with": ["the phases into which the crystal would decompose, in its place", "solid PbO from the Materials Project", "solid Pb₂O(CO₃) from the Materials Project", "solid ZrO₂ from the Materials Project"]}, "capture_of_a_carrier": {"charge_before": -4, "captures": "hole", "zero_phonon_line_eV": 3.0, "relaxation_energy_eV": 0.7, "mean_phonon_energy_meV": 47, "huang_rhys_factor": 14.9, "classical_barrier_to_nonradiative_capture_eV": 1.89, "emission_peak_if_radiative_eV": 2.3, "emission_width_at_300_K_eV": 0.5}}, "bader_charges": {"method": "Bader's partition of r²SCAN's density in our DFT code, on VASP's structures and spins, in units of e. They are usually much smaller than formal charges.", "by_the_cell's_charge": {"+2": {"guest": 2.31, "atom_that_it_replaces": 2.67, "nearest_neighbours": [{"element": "O", "count": 3, "mean_charge": -1.3, "in_the_perfect_crystal": -1.35}]}, "0": {"guest": 2.32, "atom_that_it_replaces": 2.67, "nearest_neighbours": [{"element": "O", "count": 3, "mean_charge": -1.31, "in_the_perfect_crystal": -1.35}]}, "−4": {"guest": 1.23, "atom_that_it_replaces": 2.67, "nearest_neighbours": [{"element": "O", "count": 2, "mean_charge": -1.33, "in_the_perfect_crystal": -1.35}]}}}, "second_code": {"method": "Our DFT code repeated the stable states in r²SCAN as single points on VASP's structures and spins, with its own PAW files and its own energies of the elements. It then searched each for a lower electronic state, with the spin free and the atoms held. The structures, the band edges, any change in a larger supercell and any hydrogen-like estimate are taken from the first calculation, so those aren't checked.", "levels_above_valence_band": {"(+2/0)": {"VASP_eV": 0.88, "dft_eV": 0.88, "difference_as_percent_of_the_gap": -0.1}}, "formation_energy_from_the_elements_in_mid_gap": {"VASP_eV": 8.81, "dft_eV": 8.55, "difference_as_percent": -2.9}, "search_by_charge": {"+2": "It found no state more than 0.05 eV lower.", "0": "It found no state more than 0.05 eV lower.", "−4": "It found no state more than 0.05 eV lower."}}, "g0w0": {"method": "Our DFT code ran G₀W₀ from r²SCAN, without spin–orbit coupling, on the host's own cell, with a k-mesh of 3×2×2, and on the defect's closed shells, with the supercell's 80 sites and one k-point. A closed shell's quasiparticle gives the level with the atoms held, and our own code corrects that for the cell's size, taking its charge as a point. VASP's energy of the relaxation that follows is added where an electron leaves, and subtracted where one arrives. A level that takes several electrons at once is the mean of its steps. These levels weren't converged in the cell's size or checked against measurements, and a d or f level can depend strongly on the functional from which G₀W₀ starts.", "host's_gap_eV": 4.21, "levels": {"(+2/0)": {"r²SCAN's_level_as_percent_of_HSE06's_gap": 23, "G₀W₀'s_level_above_its_valence_band_eV": 0.86, "as_percent_of_its_gap": 20, "steps": [{"from_charge": 2, "to_charge": 1, "G₀W₀'s_level_with_the_atoms_held_eV": 2.52, "r²SCAN's_relaxation_energy_eV": 1.25, "change_in_a_larger_supercell_eV": -0.05}, {"from_charge": 0, "to_charge": 1, "G₀W₀'s_level_with_the_atoms_held_eV": -0.2, "r²SCAN's_relaxation_energy_eV": 0.55, "change_in_a_larger_supercell_eV": 0.14}]}}}}, "HSE06": {"method": {"name": "HSE06 supercell at one k-point, with the atoms relaxed from where r²SCAN left them after a search in PBEsol, and corrected for its size, with r²SCAN's changes of energy in a larger supercell of 160 atoms", "program": "Our DFT code, after the semilocal runs in VASP 6.6.1, with our own scripts for the search, the relaxations and the size correction", "known_error": "As it's run here, against 18 measured levels of s and p elements on a site (13 in Si or Ge), this method was 0.08 eV off on average, or 9% of the gap (36% at worst), and mostly too high, where guessing mid-gap is 32% off. That passed our mark. The tests of the method as it's run here weren't blind: the calculation, and our rules for which values count, were refined after results on those cases had been seen, though nothing was fitted to them."}, "values": {"host_band_gap_eV": 3.93, "stable_charges": null, "transition_levels": [{"charges": "+2/0", "above_valence_band_eV": 0.77, "below_conduction_band_eV": 3.15}, {"charges": "0/-4", "above_valence_band_eV": null, "below_conduction_band_eV": null}]}}, "DD-RSH-CAM": {"method": {"name": "DD-RSH-CAM supercell at one k-point, with the atoms relaxed from where r²SCAN left them after a search in PBEsol, and corrected for its size, with r²SCAN's changes of energy in a larger supercell of 160 atoms", "program": "Our DFT code, after the semilocal runs in VASP 6.6.1, with our own scripts for the search, the relaxations and the size correction", "known_error": "As it's run here, against 16 measured levels of s and p elements on a site (13 in Si or Ge), this method was 0.10 eV off on average, or 10% of the gap (42% at worst), and mostly too high, where guessing mid-gap is 31% off. That passed our mark. It gave no value for 2 more. The tests of the method as it's run here weren't blind: the calculation, and our rules for which values count, were refined after results on those cases had been seen, though nothing was fitted to them."}, "values": {"stable_charges": null, "transition_levels": null}}}, "formation_energy_from_the_elements_in_mid_gap": {"about": "The guest comes from its element at 0 K, and any atom that it replaces returns to its own, so no compound limits their chemical potentials. The Fermi level is in the middle of HSE06's gap, and each method has its own lowest charge there. The elements have r²SCAN's structures and magnetic orders in each method, but for weak moments and moves worth under 0.05 eV, and any change that r²SCAN found in a larger supercell is added in each. Unless it's noted otherwise, the r²SCAN and rev-vdW-DF2 values are VASP's, shifted by our DFT code's difference from it on single points in r²SCAN. The HSE06 value comes from the same code and supercells as its levels, with no dispersion forces. The rev-vdW-DF2 value comes from single points in VASP on r²SCAN's structures and spins, at each charge within 0.5 eV of the lowest in r²SCAN. HSE06's and rev-vdW-DF2's formation energies haven't been checked against measurements. HSE06's value rests on elemental Zr, and a hybrid is poorly suited to a metal with partly filled d bands. The shift of VASP's values is 0.25 eV downwards.", "r²SCAN": {"program": "VASP, shifted towards our DFT code", "charge": 0, "energy_eV": 8.55}, "HSE06": {"program": "our DFT code", "charge": 0, "energy_eV": 7.98, "by_charge_with_fermi_level_at_valence_band_top_eV": {"+2": 6.43, "0": 7.98}}, "rev-vdW-DF2": {"program": "VASP, shifted towards our DFT code", "charge": 0, "energy_eV": 8.42}, "agreement": {"on_the_sign": "they agree", "spread_eV": 0.57, "spread_as_percent_of_the_mean_size": 7}}, "explaining_quantities": {"about": "These are for the first supercell, and the charges that came out stable, except those whose energy is only an estimate. Each functional relaxes from the last one's structure, and stops once it's predicted to gain under 8 meV more (16 in r²SCAN, after its first step), so distances may be a few hundredths of an Å off its own minimum, or still the last one's. One k-point can split bonds that should be equal, by as much as 6% for a soft centre in a narrow gap, and so a splitting of that size doesn't show a real distortion. A guest's move off its site may be false too. Orbitals are Kohn–Sham ones at the supercell's one k-point, which misses the band edges, and count from that functional's own valence-band top with no correction for the cell's charge, so they aren't transition levels. The nearest atoms needn't all be bonded.", "host_band_edges_on_r²SCAN's_structure_with_the_mean_potentials_aligned": {"r²SCAN": {"valence_band_top_eV": 0.0, "conduction_band_bottom_eV": 3.27}, "HSE06": {"valence_band_top_eV": -0.44, "conduction_band_bottom_eV": 3.41}}, "host_static_permittivity_in_r²SCAN_principal_values": [45.6, 101.4, 156.6], "r²SCAN": {"moments_and_shares": "within VASP's atomic spheres", "nearest_atoms_of_the_replaced_atom_Å": {"O": [2.05, 2.06, 2.1, 2.11, 2.16, 2.21]}, "by_charge": {"+2": {"is_settled": false, "nearest_atoms_Å": {"O": [1.3, 1.31, 3.07, 3.16], "Pb": [2.88]}, "guest_off_its_site_Å": 1.21, "largest_move_of_a_host_atom_Å": 0.93, "the_cell's_moment_μB": 0, "highest_filled_orbital": {"eV": -0.15, "percent_on_the_guest": 0}, "lowest_empty_orbital": {"eV": 1.47, "percent_on_the_guest": 0}}, "0": {"is_settled": false, "nearest_atoms_Å": {"O": [1.29, 1.3, 1.3, 3.03, 3.04], "Pb": [2.88]}, "guest_off_its_site_Å": 1.21, "largest_move_of_a_host_atom_Å": 0.84, "the_cell's_moment_μB": 0, "highest_filled_orbital": {"eV": -0.15, "percent_on_the_guest": 0}, "lowest_empty_orbital": {"eV": 3.71, "percent_on_the_guest": 0}}, "-4": {"is_settled": false, "nearest_atoms_Å": {"O": [1.27, 1.3, 2.78, 2.97], "Pb": [2.35], "Zr": [2.97]}, "guest_off_its_site_Å": 1.98, "largest_move_of_a_host_atom_Å": 1.19, "the_cell's_moment_μB": 0, "highest_filled_orbital": {"eV": 2.15, "percent_on_the_guest": 4}, "lowest_empty_orbital": {"eV": 3.65, "percent_on_the_guest": 0}}}}, "HSE06": {"moments_and_shares": "Hirshfeld's and Voronoi's, in our DFT code", "nearest_atoms_of_the_replaced_atom_Å": {"O": [2.03, 2.05, 2.09, 2.11, 2.16, 2.22]}, "by_charge": {"+2": {"is_settled": false, "nearest_atoms_Å": {"O": [1.29, 1.29, 3.13, 3.19], "Pb": [2.88]}, "guest_off_its_site_Å": 1.22, "largest_move_of_a_host_atom_Å": 0.91, "the_cell's_moment_μB": 0, "highest_filled_orbital": {"eV": -0.2, "percent_on_the_guest": 0}, "lowest_empty_orbital": {"eV": 2.48, "percent_on_the_guest": 0}}, "0": {"is_settled": false, "nearest_atoms_Å": {"O": [1.29, 3.07, 3.08], "Pb": [2.88]}, "guest_off_its_site_Å": 1.22, "largest_move_of_a_host_atom_Å": 0.82, "the_cell's_moment_μB": 0, "highest_filled_orbital": {"eV": -0.16, "percent_on_the_guest": 0}, "lowest_empty_orbital": {"eV": 4.39, "percent_on_the_guest": 0}}, "-4": {"is_settled": false, "nearest_atoms_Å": {"O": [1.26, 1.29, 2.84, 2.99], "Pb": [2.34], "Zr": [2.95]}, "guest_off_its_site_Å": 1.98, "largest_move_of_a_host_atom_Å": 1.21, "the_cell's_moment_μB": 0, "highest_filled_orbital": {"eV": 2.34, "percent_on_the_guest": 3}, "lowest_empty_orbital": {"eV": 4.27, "percent_on_the_guest": 0}}}}}, "structure": {"host": {"relaxed_in": "r²SCAN", "relaxed_by": "our DFT code", "cell": {"a": 5.916, "b": 11.826, "c": 8.22}, "sites": [["Pb", "4g", 0.2027, 0.1301, 0], ["Pb", "4h", 0.1936, 0.1242, 0.5], ["Zr", "8i", 0.2397, 0.3762, 0.2504], ["O", "4e", 0, 0, 0.2963], ["O", "4f", 0, 0.5, 0.2687], ["O", "4g", 0.1987, 0.9032, 0], ["O", "4h", 0.2235, 0.8446, 0.5], ["O", "8i", 0.0328, 0.2382, 0.2205]], "starting_structure": "a measured one from the Crystallography Open Database"}, "defect_in_r²SCAN": {"supercell_vectors_Å": [[-5.916, 0.0, 8.22], [5.916, 0.0, 8.22], [0.0, 11.826, 0.0]], "the_16_nearest_atoms_from_the_guest_by_charge_Å": {"+2, not settled": [["O", -0.4, -1.16, 0.37], ["O", 0.8, 0.12, -1.01], ["O", -0.47, 1.07, 0.58], ["Pb", -2.47, -0.46, -1.4], ["O", 2.6, 1.08, 1.23], ["O", 2.54, -1.79, 0.57], ["O", 0.71, -0.92, 3.03], ["Pb", 1.16, 2.77, -1.26], ["Pb", 0.66, -2.99, -1.16], ["Pb", -2.17, -0.4, 2.56], ["Zr", -2.13, 2.66, 0.73], ["Zr", 0.84, -0.31, -3.37], ["O", -0.5, -1.85, -2.98], ["O", -2.47, 2.34, -1.31], ["O", -0.43, 1.3, -3.42], ["Pb", 2.73, -0.61, 2.46]], "0, not settled": [["O", -0.43, -1.08, 0.56], ["O", 0.71, -0.1, -1.08], ["O", -0.34, 1.17, 0.45], ["Pb", -2.42, -0.25, -1.55], ["O", 1.04, -0.37, 2.82], ["O", 2.71, 1.33, 0.36], ["Pb", 0.89, -2.74, -1.28], ["Pb", -2.03, -0.28, 2.4], ["O", 2.68, -1.66, 0.38], ["Pb", 1.4, 2.68, -1.15], ["O", -3.23, 1.17, 0.62], ["Zr", -1.99, 2.84, 0.69], ["Zr", 0.98, -0.1, -3.45], ["O", -3.24, -1.57, 0.72], ["O", -0.28, -1.72, -3.26], ["O", -0.38, 1.39, -3.42]], "-4, not settled": [["O", 1.0, -0.23, 0.76], ["O", 0.14, 0.86, -0.97], ["Pb", -1.92, -1.05, 0.85], ["O", -0.03, -2.58, -1.02], ["Zr", -1.68, 2.17, -1.13], ["O", -2.82, 0.3, -0.91], ["O", -1.76, 2.29, 0.91], ["Pb", 1.79, 2.33, 0.97], ["O", 0.02, 0.67, 3.09], ["O", 3.09, 0.55, -1.15], ["Zr", 1.4, -0.86, 2.92], ["Pb", 1.64, 1.76, -2.75], ["Pb", 1.51, -3.27, 0.62], ["Pb", -1.88, -0.9, -3.03], ["O", 1.57, -0.84, -3.27], ["O", -0.25, 3.56, -1.38]]}}}, "notes": {"on all the methods": ["The perfect crystal gains by a distortion that a defect or a carrier set off in another calculation, so it is probably unstable at 0 K. These numbers count from the undistorted form, and a state whose cell has taken up that distortion comes out too low.", "Charges from +2 to −4 were calculated, in a supercell of 80 atoms whose images lie 10.1 Å apart. There, at one mean-value k-point, away from Γ, VASP relaxed 167 defect structures with PBEsol, and then, with r²SCAN, the best at each charge that the defect held. A relaxation stops, often at its first step in the second functional, once it is predicted to gain under 4 meV more in the first or 8 meV in the second (16 after its first step), and that gain is counted. One that runs out of steps may have up to 50 meV left. The size correction (after Kumagai and Oba) uses a static permittivity of 46 to 157 by axis. Of the structures in PBEsol, 84 began from random distortions, at charges of +2, +1, 0, −1, −2, −3 and −4, and 13 of these came to no usable end. Where PBEsol left other forms near the best there, the lowest few were relaxed in r²SCAN too. Last, six in PBEsol began from the best structure of a nearby charge, which led to a lower state at a charge of −2. That stage, with its finds carried to nearby charges, lowered the first supercell's own state by 0.13 eV at 0 and 0.21 eV at −2. Since the first supercell's size can decide between close structures, four more of them, at charges of 0 and −2, were relaxed in r²SCAN in a larger one too. No clearly lower state came of that.", "An electron that might trap itself beside it wasn't sought.", "Every value leaves out spin–orbit coupling, which in r²SCAN narrows the host's gap by 0.29 eV (9%).", "The host was relaxed with its symmetry kept. On a coarser k-mesh that both codes took, VASP's gap with the supercell's PAW files differs from our DFT code's in HSE06 by +0.016 eV (+0.4%), and in DD-RSH-CAM by +0.048 eV (+1.1%). The conduction-band bottom is set by our DFT code's gap, so depths below it from VASP's cells would change by as much against VASP's own.", "DD-RSH-CAM's share of exact exchange comes from the electronic permittivity in r²SCAN, and wasn't made self-consistent. Fitted to the screening in the random-phase approximation on r²SCAN's bands, its inverse range is 1.36 Å⁻¹.", "The search can still miss a lower structure. In 91 settled defects of a random sample, twelve further random starting structures at each charge that they held lowered the least energy at some Fermi level by over 0.1 eV in 11, in r²SCAN's first supercell. The median of those falls was 0.4 eV (17% of the gap), and the largest 1.9 eV. Counting unstable charges too, 27 of 424 states fell by over 0.1 eV. This record's values include no such further random structures.", "At a charge of 0 and −2, the search's last stage replaced its earlier state, for a gain of under 0.5 eV. That earlier state could still be the lower in a larger supercell or a hybrid.", "To scale any error here, 0.1 eV is 2.6% of this crystal's gap in HSE06. The tests and other runs of ours that the methods' notes cite mostly used earlier builds of the programs."], "on r²SCAN": ["Aligned by the mean electrostatic potential, HSE06's valence-band top lies 0.45 eV below r²SCAN's, and its conduction-band bottom 0.14 eV above r²SCAN's, whose gap is 3.27 eV with the supercell's settings. Unless it is said below, a deep level stays put while those edges move, so its depth changes by that edge's shift.", "With r²SCAN, VASP also relaxed the states that are stable or nearly so in a larger supercell, of 160 atoms whose images lie 14.4 Å apart, and corrected them likewise. That changed their energies by +0.10 eV at +2, +0.05 eV at +1, −0.01 eV at +1 with the hole trapped, +0.18 eV at 0, +0.15 eV at −1, +0.04 eV at −2, −0.16 eV at −3 and −0.24 eV at −4. The results include those changes, while the structures and the relaxation that follows a capture are the first cell's. Any other charge takes the change of the nearest one that was repeated without a trapped carrier. Counting from the valence-band top, the first cell alone gave (+2/0) at 0.84 eV; (0/−2) at 3.33 eV; (−2/−4) at 3.36 eV. Not all of that is settled. A still larger cell might move (0/−4) and the formation energy by up to as much again, either way.", "The level (+2/0) takes more than one electron at once (negative U), and there the charge +1 lies 0.13 eV higher with its hole self-trapped (and its self-interaction taken out).", "At a charge of 0, it has 3 O at 1.29 Å, where Zr had 6 O at 2.04 to 2.21 Å (of which 3 O are now 3.03 to 3.18 Å away), and lies 1.2 Å off the site, and 5 O atoms have moved 0.7 to 0.8 Å off their sites. At a charge of +2, it has 3 O at 1.30 Å, where Zr had 6 O at 2.04 to 2.21 Å (of which 3 O are now 3.07 to 3.24 Å away), and lies 1.2 Å off the site, and one Pb atom has moved 0.9 Å towards the defect's site. At a charge of −4, it has 2 O at 1.27 to 1.30 Å, where Zr had 6 O at 2.04 to 2.21 Å (of which 4 O are now 2.78 to 4.12 Å away), and lies 2.0 Å off the site, and one O atom has moved 1.2 Å off its site.", "At a charge of −2 it or the atoms near it can rearrange, but the best such structure that was found misses being stable by 0.04 eV where it comes nearest: it has 2 O at 1.29 Å, where Zr had 6 O at 2.04 to 2.21 Å (of which 4 O are now 2.70 to 3.88 Å away), and lies 1.9 Å off the site, and 2 Pb atoms have moved 0.6 to 0.8 Å towards the defect's site.", "These energies put the crystal 34 meV per atom above its competing phases of other formulas, so it is taken as level with them, which narrows the chemical potentials' range or fixes them.", "At a charge of −4 the defect can capture a hole from the valence-band top, which frees 3.00 eV. The atoms then move, by 4.6 amu^½ Å in mass-weighted distance, and give 0.70 eV to phonons, so the emission peaks at 2.30 eV. Of that relaxation, 0.31 eV is the correction for the cell's size, mostly for the ions' polarisation beyond it. The motion and its forces are only those within the cell. By the forces that set off that motion, the phonons' mean energy is 47 meV, and so the Huang–Rhys factor is 15. That makes the band 0.43 eV wide at half its height in the cold, and 0.50 eV at 300 K. The two states' parabolas cross 1.9 eV up, which is the classical barrier to capture without light. Any error in HSE06's gap passes into these energies. This capture is at the level (−3/−4), 3.00 eV above the valence-band top and 0.85 eV below the conduction-band bottom. That isn't among the levels above, since the state at a charge of −3 misses being stable by 0.24 eV where it comes nearest. In that state, with one unpaired electron and 60% of the atoms' spin on two Pb and one Zr, it has 2 O at 1.29 Å, where Zr had 6 O at 2.04 to 2.21 Å (of which 4 O are now 2.79 to 4.00 Å away), and lies 1.9 Å off the site, and one O atom has moved 1.0 Å off its site. Stiff modes rule the phonons' mean energy, so the Huang–Rhys factor is a lower bound. The hole is taken from its band's edge, though by this method it first traps itself in this crystal, by perhaps 0.29 eV, which would lower the zero-phonon line by as much. In our tests of an earlier version of this method in GaN, emission peaks were 0.15 to 0.9 eV too low, or 4 to 26% of its gap.", "At a charge of +2, −2, −3 and −4 at least one starting structure didn't settle, or moved atoms too far out for this cell, and is left out. At a charge of −2 the search's last stage found a form 0.3 eV lower in PBEsol. It isn't counted, since it moved atoms too far out for this cell, may have distorted the crystal as a whole, or didn't settle in r²SCAN, so such a state isn't ruled out, and the energy and levels at that charge may be off by as much. The search stops at a charge of −4, though the defect may have room for more electrons. So a level may be missing, and the formation energy too high where the Fermi level is high.", "At a charge of −2 a lower form was found that couldn't be counted, so its energy and levels aren't settled.", "These numbers aren't settled, and are only for information. The charges that came out stable are +2, 0 and −4. With the Fermi level at the valence-band top, the formation energy came out at 8.91 eV at a charge of −2. Counted from the valence-band top, the runs put the level (0/−4) at 3.24 eV.", "With the Fermi level at the valence-band top, the formation energy is 1.64 eV at a charge of +1. By these runs that charge is never stable.", "O₂ is taken as no richer than at 1000 K and 1 bar, and all else is at 0 K. With the Fermi level less than 0.02 eV below the conduction-band bottom its energy is below zero, so it would form until it had pushed the Fermi level back.", "By this method, but for the move of the valence-band top to HSE06's, the last hole at a charge of +2 is bound hardly more deeply, if at all, than one that traps itself in the perfect crystal, which gains perhaps 0.29 eV with its self-interaction avoided. So it may belong or pass to the host, and that charge may not be stable. In such a compound of Pb, HSE06's gap may be too wide as well as too narrow, and the levels' depths err with it. The edges' error also passes into the formation energies of charged states, and of those with a shallow or localised carrier.", "The chemical potentials rest on energies at 0 K in r²SCAN, by our DFT code, of the elements, the host and any competing phases, each relaxed within its symmetry and searched for lower magnetic states in small cells. Those phases were picked from lists of known and predicted crystals by earlier calculations and learned potentials' estimates, so one may have been missed. Unmeasured cells that seem to be only the host with a little of the guest weren't counted.", "The formation energy depends only on the difference between the two chemical potentials, and other pairs may give the same.", "Between the charges +2 and 0 this C's Bader charge changes by only 0.01 e, so the carriers that make that difference probably lie mostly on the host's atoms.", "At a charge of −4 it has moved so far that it is really an interstitial beside a vacancy.", "This C has no valence electron left to give once the defect's charge is 0, so at +2 the further holes are on the host's atoms.", "Only the nearest neighbours are listed, so longer bonds may be left out."], "on HSE06": ["Our DFT code then relaxed the perfect cell and eight of the defect's structures in HSE06, on the same lattice. The perfect cell's atoms moved by up to 0.05 Å, which gained 0.08 eV, and the defect's structures were given the same moves beforehand. The valence-band top and the gap of 3.92 eV are HSE06's by our DFT code for the crystal's own cell, whose atoms were relaxed likewise, but on a k-mesh and with its symmetry kept. That widened the gap by 0.07 eV.", "The study in r²SCAN has these doubts. At a charge of −2 a lower form was found that couldn't be counted, so its energy and levels aren't settled. The hybrid started only from its structures, so a level beside a charge of −2 isn't settled here either.", "At each structure's end our DFT code searched for a lower electronic state, with the net spin free. The atoms were held in that search, so it can miss a state that is lower only once they have moved. For the states that count it found none more than 0.03 eV lower.", "With r²SCAN, VASP also relaxed the states that are stable or nearly so in a larger supercell, of 160 atoms whose images lie 14.4 Å apart, and corrected them likewise. That changed their energies by +0.10 eV at +2, −0.01 eV at +1, +0.18 eV at 0, +0.15 eV at −1, +0.04 eV at −2, −0.16 eV at −3 and −0.24 eV at −4. HSE06 wasn't run in that cell, and its energies at those charges are given the same changes. A still larger cell might move a level by up to as much again, either way. Any other charge takes the change of the nearest one that was repeated without a trapped carrier. Where its own hole is spread and not trapped, that state takes the change of the one without it.", "As the Fermi level rises through the gap, the defect's charge seems to go from +2 to 0, then −4. (+2/0) lies 0.77 eV above the valence-band top and 3.15 eV below the conduction-band bottom. It takes more than one electron at once (negative U), and there the charge +1 lies 0.16 eV higher. (0/−4) isn't settled, and came out 3.31 eV above the valence-band top and 0.61 eV below the conduction-band bottom. It takes more than one electron at once (negative U), and there the charge −1 lies 0.43 eV higher, −2 lies 0.18 eV higher and −3 lies 0.34 eV higher.", "Counting from the valence-band top, the study from r²SCAN's energies, in HSE06's gap of 3.85 eV on r²SCAN's structure, has (+2/0) at 0.88 eV; (0/−4) at 3.24 eV. Not all of that study's levels are settled.", "At a charge of +2, it has 3 O at 1.29 Å, where Zr had 6 O at 2.03 to 2.22 Å (of which 3 O are now 3.13 to 3.29 Å away), and lies 1.2 Å off the site, and one Pb atom has moved 0.9 Å towards the defect's site. At a charge of −4, it has 2 O at 1.26 to 1.29 Å, where Zr had 6 O at 2.03 to 2.22 Å (of which 4 O are now 2.84 to 4.16 Å away), and lies 2.0 Å off the site, and one O atom has moved 1.2 Å off its site.", "The defect's own relaxation in HSE06 gained 0.10 eV at +2, 0.15 eV at +1, 0.10 eV at 0, 0.09 eV at −1, 0.13 eV at −2, 0.10 eV at −3 and 0.12 eV at −4.", "The following capture's numbers are only for information, and aren't settled, since one of its two states isn't counted as stable. At a charge of −4 the defect can capture a hole from the valence-band top, which frees 2.97 eV. The atoms then move, by 5.3 amu^½ Å in mass-weighted distance, and give 0.78 eV to phonons, so the emission peaks at 2.19 eV. Of that relaxation, 0.32 eV is the correction for the cell's size, mostly for the ions' polarisation beyond it. The motion and its forces are only those within the cell. By the forces that set off that motion, the phonons' mean energy is 48 meV, and so the Huang–Rhys factor is 16. That makes the band 0.45 eV wide at half its height in the cold, and 0.53 eV at 300 K. The two states' parabolas cross 1.5 eV up, which is the classical barrier to capture without light. Any error in HSE06's gap passes into these energies. This capture is at the level (−3/−4), 2.97 eV above the valence-band top and 0.96 eV below the conduction-band bottom. That isn't among the levels above, since the state at a charge of −3 misses being stable by 0.34 eV where it comes nearest.", "At a charge of +2, −2, −3 and −4 at least one starting structure didn't settle, or moved atoms too far out for this cell, and is left out. At a charge of −2 the search's last stage found a form 0.3 eV lower in PBEsol. It isn't counted, since it moved atoms too far out for this cell, may have distorted the crystal as a whole, or didn't settle in r²SCAN, so such a state isn't ruled out, and the energy and levels at that charge may be off by as much. The search stops at a charge of −4, though the defect may have room for more electrons. So a level may be missing where the Fermi level is high.", "In the study in r²SCAN, but for the move of the valence-band top to HSE06's, the last hole at a charge of +2 is bound hardly more deeply, if at all, than one that traps itself in the perfect crystal, which gains perhaps 0.29 eV with its self-interaction avoided. So it may belong or pass to the host, and that charge may not be stable. In such a compound of Pb, HSE06's gap may be too wide as well as too narrow, and the levels' depths err with it.", "At a charge of −4 it has moved so far that it is really an interstitial beside a vacancy.", "This C has no valence electron left to give once the defect's charge is 0, so at +2 the further holes are on the host's atoms.", "Only the nearest neighbours are listed, so longer bonds may be left out."], "on DD-RSH-CAM": ["Our DFT code then relaxed the perfect cell and eight of the defect's structures in DD-RSH-CAM, on the same lattice. The perfect cell's atoms moved by up to 0.17 Å, which gained 0.35 eV, and the defect's structures were given the same moves beforehand. The valence-band top and the gap of 4.42 eV are DD-RSH-CAM's by our DFT code for the crystal's own cell, whose atoms were relaxed likewise, but on a k-mesh and with its symmetry kept. That widened the gap by 0.08 eV. DD-RSH-CAM's share of exact exchange falls from 100% at short range to 18% at long range, which is the inverse of the crystal's electronic permittivity, and is half way between at 0.4 Å. Where a band edge is made of d levels whose shell isn't full, DD-RSH-CAM's gap can be far too wide: by 1 to 3 eV in the monoxides from MnO to NiO (Liu et al., 2020, J. Phys.: Condens. Matter 32, 015502). In our tests it is 0.7 eV too wide in TiO₂, whose shell is empty, and in LiCoO₂, whose cobalt has no moment, it is 6.5 eV where HSE06 gives 4.2.", "At each structure's end our DFT code searched for a lower electronic state, with the net spin free. The atoms were held in that search, so it can miss a state that is lower only once they have moved. For the states that count it found none more than 0.03 eV lower.", "With r²SCAN, VASP also relaxed the states that are stable or nearly so in a larger supercell, of 160 atoms whose images lie 14.4 Å apart, and corrected them likewise. That changed their energies by +0.10 eV at +2, −0.01 eV at +1, +0.18 eV at 0, +0.15 eV at −1, +0.04 eV at −2, −0.16 eV at −3 and −0.24 eV at −4. DD-RSH-CAM wasn't run in that cell, and its energies at those charges are given the same changes. A still larger cell might move a level by up to as much again, either way. Any other charge takes the change of the nearest one that was repeated without a trapped carrier. Where its own hole is spread and not trapped, that state takes the change of the one without it.", "Its levels in DD-RSH-CAM aren't settled, since not every run finished soundly.", "Counting from the valence-band top, the study from r²SCAN's energies, in HSE06's gap of 3.9 eV, has (+2/0) at 0.88 eV; (0/−4) at 3.24 eV. That puts (+2/0) 2.97 eV and (0/−4) 0.62 eV below HSE06's conduction-band bottom. Not all of that study's levels are settled.", "These further numbers aren't settled. A state at a charge of −2 isn't counted, since in the hybrid even the atoms far from the defect moved a long way. If it is counted, then by DD-RSH-CAM's own states, at +2, +1, 0, −1, −2, −3 and −4, (+2/+1) lies 0.94 eV above the valence-band top, (+1/0) lies 0.95 eV above the valence-band top, (0/−4) lies 0.74 eV below the conduction-band bottom and the uncounted state at a charge of −2 misses being stable by 0.19 eV."]}, "run_times": ["HSE06 single point, with a search for lower states, in our DFT code, 2 runs (80 atoms): 677 to 1,248 s each on 8 vCPUs (AMD EPYC, Intel Xeon).", "HSE06 relaxation, with a search for lower states, in our DFT code, 10 runs (80 atoms): 564 to 2,796 s each on 8 vCPUs (AMD EPYC, Intel Xeon).", "HSE06 band edges of the host in our DFT code (40 atoms): 43 s on 16 vCPUs (AMD EPYC).", "HSE06 relaxation of the host's own cell in our DFT code (40 atoms): 519 s on 8 vCPUs (Intel Xeon).", "HSE06 band edges of the host in our DFT code (40 atoms): 272 s on 8 vCPUs (Intel Xeon).", "DD-RSH-CAM single point, with a search for lower states, in our DFT code (80 atoms): 1,486 s on 8 vCPUs (Intel Xeon).", "DD-RSH-CAM relaxation, with a search for lower states, in our DFT code, 10 runs (80 atoms): 2,408 to 7,870 s each on 8 vCPUs (AMD EPYC, Intel Xeon).", "DD-RSH-CAM band edges of the host in our DFT code (40 atoms): 105 s on 16 vCPUs (AMD EPYC).", "DD-RSH-CAM relaxation of the host's own cell in our DFT code (40 atoms): 431 s on 8 vCPUs (AMD EPYC).", "DD-RSH-CAM band edges of the host in our DFT code (40 atoms): 444 s on 8 vCPUs (Intel Xeon).", "HSE06 single point of a reference in our DFT code, 2 runs (2 to 4 atoms): 24 to 41 s each on 8 vCPUs (AMD EPYC).", "r²SCAN single point, with a search for lower states, in our DFT code, 4 runs (80 atoms): 95 to 310 s each on 8 vCPUs (Intel Xeon).", "r²SCAN single point of a reference in our DFT code, 2 runs (2 to 4 atoms): 4 to 8 s each on 8 vCPUs (AMD EPYC).", "G₀W₀ of the host in our DFT code (40 atoms): 79 s on 16 vCPUs (AMD EPYC).", "G₀W₀ of a doped supercell in our DFT code, 2 runs (80 atoms): 88 to 134 s each on 16 vCPUs (Intel Xeon)."]}